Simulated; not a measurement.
{"formula": "LaHg", "space_group": "Pm-3m", "property": "optical response and colour of a metal", "method": {"name": "r²SCAN", "program": "dft", "known_error": "In our tests on 21 metals, its reflectance near 633 nm missed the measured one by 4 percentage points in the median, but by 19 to 28 in copper, TiN and AuAl₂, and in an earlier test by 38 in VN."}, "notes": ["The spectrum is that of independent particles, without local fields or spin–orbit coupling. The free electrons' damping isn't calculated, but taken as 0.1 eV. The transitions between bands are smeared by 0.1 eV, and their lifetimes, which would smooth peaks and dips, are left out.", "A reflectance is a flat surface's at normal incidence, and the colour is that of its mirror reflection in daylight. They and ε are means over polarisations. The film is free-standing and has that mean ε, and the sunlight is AM1.5G. The sphere is far smaller than the wavelength, and a value for a range is a mean over photon energy. The dip is the lowest clear local minimum from 390 to 750 nm, and its place is only rough.", "These are the figures of the magnetic order that is given, and can change much with that order. The plasma energy and colour can be far off if the moments are false. r²SCAN misplaces the f levels of La, so the transitions from or to them are unreliable.", "The lowest plasmon is taken as the first energy at which ε₁ rises through zero with an ε₂ under 2, or under 5 if that zero is sharp. The strongest peak of energy loss can lie far higher."], "caution": "The crystal's structure or ground state is in some doubt; see the notes after the results.", "values": {"unscreened_plasma_energy_of_free_electrons_eV": 4.82, "lowest_plasmon_eV": 7.5, "interband_onset_eV": null, "reflectance_percent": {"450 nm": 52, "550 nm": 70, "633 nm": 62, "650 nm": 61}, "permittivity_at_633_nm": {"ε1": -7.4, "ε2": 22}, "dip_in_reflectance": {"wavelength_nm": 700, "reflectance_percent": 59}, "interband_ε2": {"0.5 eV": 31, "0.75 eV": 37, "1 eV": 36, "1.25 eV": 32, "1.5 eV": 21, "2 eV": 22, "3 eV": 7.1, "5 eV": 5.9}, "plasmonic_quality_−ε1/ε2_at_633_nm": 0.33, "colour_CIELAB": {"L*": 86, "a*": -7, "b*": 13, "C*": 15}, "sunlight_absorbed_by_an_opaque_piece_percent": 36, "daylight_through_a_10_nm_film_percent": 29, "absorption_of_a_small_sphere_in_water_um2_per_um3": {"400 to 700 nm": 26, "700 to 1350 nm": 5.4}, "mean_interband_ε2_from_800_to_2500_nm": 32}, "structure": {"cell": {"a": 3.896}, "sites": [["La", "1a", 0, 0, 0], ["Hg", "1b", 0.5, 0.5, 0.5]], "relaxed_in": "r²SCAN", "starting_structure": "a measured one from the Crystallography Open Database"}, "ground_state": {"method": "r²SCAN", "program": "dft", "energy_above_hull_meV_per_atom": 0, "magnetic_order": "ferromagnetic"}, "notes_on_the_results": {"notes": ["The mean ε₁ first rises through zero at 3.88 eV, but with an ε₂ of 4.9 that is too damped to count as a plasmon. With such a loss a zero counts only if its width is under a fifth of its energy, and this one's width is 1.01 eV. The lowest zero that is sharp, or has little loss, is the plasmon at 7.50 eV.", "Up to 8 eV, the mean ε₂ of the transitions between bands has local peaks of 37 at 0.8 eV, 9.8 at 4.3 eV and 6.8 at 5.2 eV. It is already over 1 at 0.3 eV, the lowest energy that is looked at, so no onset is given. A clear window, in which it stays under 1 just above the plasmon, is looked for only where the plasmon lies under 5 eV.", "Between 0.5 and 5 eV, a small sphere of it in water absorbs with its most prominent peak at 3.72 eV, where its cross-section for each volume is 63 μm² per μm³ and ε is −1.2 + 5.3i. The sphere's plasmon needs ε₁ near −3.5 and a small ε₂.", "The remaining notes are on the crystal's structure and ground state.", "DFT often gives a metal weak moments that the real one lacks, so this one's may not be real."]}, "run_times": {"this_property": ["r²SCAN single point with independent-particle optics (2 atoms, 3,456 k-points, 29 empty bands, spin-polarised): 76 s on 4 vCPUs (AMD EPYC)."]}}